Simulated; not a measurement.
{"formula": "Pd8P2Te", "space_group": "C2/m", "property": "Bader charges", "method": {"name": "r²SCAN, with Bader's analysis of the density", "program": "our DFT code", "known_error": "In our tests on over 100 crystals, our DFT code's and VASP's mean charges of an element differed by 0.01 e in the median, and by about 0.3 e at most, in perchlorates, where our DFT code's match a calculation with all the electrons."}, "notes": ["Sites are numbered by element in the order of the structure's list, and are given only where an element's atoms differ by 0.05 e or more.", "A Bader charge is not an oxidation state: in a salt it's usually smaller, and in an alloy it also counts how the atoms share the space.", "Our own script averages the atoms' charges, and gives any maximum of the density on a bond between two like atoms of a non-metal or metalloid to those atoms.", "Electrons between the atoms, as in an electride, count as an atom's unless the density has a maximum there.", "The values leave out spin–orbit coupling."], "structure": {"cell": {"a": 15.007, "b": 3.941, "c": 6.275, "beta": 113.21}, "sites": [["Pd", "4i", 0.0941, 0, 0.4746], ["Pd", "4i", 0.1819, 0, 0.9737], ["Pd", "4i", 0.3022, 0, 0.6764], ["Pd", "4i", 0.4555, 0, 0.2462], ["P", "4i", 0.3154, 0, 0.3205], ["Te", "2a", 0, 0, 0]], "relaxed_in": "r²SCAN", "starting_structure": "a calculated one from the Alexandria database"}, "values": {"mean_charges_e": {"Pd": -0.05, "P": 0.07, "Te": 0.22}, "charges_of_unlike_sites_e": {"Pd1": -0.07, "Pd2": -0.05, "Pd3": 0.04, "Pd4": -0.11}, "mean_basin_volumes_Å3": {"Pd": 15.6, "P": 12.3, "Te": 20.8}}, "ground_state": {"method": "r²SCAN", "program": "our DFT code", "energy_above_hull_meV_per_atom": 51, "magnetic_order": "none"}, "run_times": {"this_property": ["Our DFT code, r²SCAN single point with Bader charges (11 atoms, 512 k-points): 33 s on 16 vCPUs (Intel Xeon)."]}}